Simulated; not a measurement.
{"formula": "Y2MnIr4Si3", "space_group": "P-4m2", "property": "altermagnetism and spin splitting", "method": {"name": "r²SCAN", "program": "dft", "known_error": "Its classing of a given order agreed with a second analysis for all 137 antiferromagnets in our tests, so it is as sure as the calculated order and structure."}, "notes": ["In the calculated order, spins are opposed in all of the Mn–Mn pairs at 4.09 Å and in none at 5.79 Å. The real crystal's pattern can be another.", "The values leave out spin–orbit coupling.", "The remaining notes are on the crystal's structure and ground state.", "r²SCAN can give a metal moments that are too large, or that the real one lacks, and can choose the wrong order."], "values": {"is_altermagnet": false, "largest_spin_moment_within_a_sphere_μB": 3.36}, "structure": {"cell": {"a": 4.091, "c": 10.019}, "sites": [["Y", "2g", 0, 0.5, 0.2529], ["Mn", "1a", 0, 0, 0], ["Ir", "1c", 0.5, 0.5, 0.5], ["Ir", "1d", 0, 0, 0.5], ["Ir", "2g", 0, 0.5, 0.8645], ["Si", "1b", 0.5, 0.5, 0], ["Si", "2g", 0, 0.5, 0.6285]], "relaxed_in": "r²SCAN", "starting_structure": "a calculated one from the Alexandria database"}, "ground_state": {"method": "r²SCAN", "program": "dft", "energy_above_hull_meV_per_atom": 0, "magnetic_order": "antiferromagnetic"}, "notes_on_the_results": {"notes": ["It isn't an altermagnet, since a translation takes one spin's atoms to the other's, which makes the two spins' bands the same at every k-point. None of the orders that were searched is one."]}}